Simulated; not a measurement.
{"formula": "BaPd2P2", "space_group": "P4/mmm", "property": "Seebeck coefficient against doping and temperature", "of": {"carriers": "electrons"}, "method": {"name": "Boltzmann equation at a constant relaxation time, on r²SCAN's bands with spin–orbit coupling", "program": "The DFT code and BoltzTraP2 26.3.1", "known_error": "In our tests on six undoped semimetals at 300 K, it had the wrong sign in four, and missed the measured coefficients by 9 to 177 μV/K. In later tests with the DFT code on ScAs and WSi₂, whose bands overlap by over 1 eV, it had the right signs, and missed their small coefficients by up to 7 μV/K. Our only test on a doped crystal whose bands overlap by over 0.1 eV in r²SCAN was Cu₃SbSe₄, which is really a semiconductor, and there it missed measured coefficients by up to 340 μV/K."}, "notes": ["Each mass is that of one parabolic band with as many electrons and the same conductivity or Seebeck coefficient. Those are of the electrons alone, and count the undoped crystal's own among them.", "The values without an axis are for grains of all orientations side by side.", "While one sign of carrier conducts, the coefficient depends on how the relaxation time changes with energy, and not on its length. The second set of values has scattering in proportion to the density of states, which in doped crystals missed measurements by more, nearly always falling short, and sometimes had the wrong sign. Among undoped semimetals it had the measured sign in CoSi, NbP, NbAs, TaAs and ScAs, but on r²SCAN's bands not in Fe₂VAl.", "Doping only moves the Fermi level in the static crystal's bands, which is crude at 10²¹ per cm³. Phonon drag and polarons are left out, and whether the crystal can be so doped or so heated isn't calculated."], "caution": "Some of these results are doubtful; see the notes after them.", "values": {"net_doping_per_cm3": [1e+18, 1e+19, 1e+20, 1e+21], "seebeck_coefficient_microvolt_per_K": {"300 K": [-1, -1, -1, 0], "600 K": [-4, -4, -4, -1], "900 K": [-7, -7, -7, -3]}, "seebeck_coefficient_with_scattering_by_density_of_states_microvolt_per_K": {"300 K": [-3, -3, -3, 0], "600 K": [-11, -11, -10, -2], "900 K": [-20, -19, -18, -7]}, "seebeck_coefficient_by_axis_microvolt_per_K": {"a": {"300 K": [-1, -1, -1, 0], "600 K": [-3, -3, -3, -1], "900 K": [-6, -6, -6, -3]}, "c": {"300 K": [-1, -1, -1, -1], "600 K": [-7, -7, -6, -2], "900 K": [-11, -11, -10, -6]}}, "conductivity_over_relaxation_time_1e18_per_ohm_m_s": {"300 K": [410, 410, 410, 410], "600 K": [410, 410, 410, 410], "900 K": [400, 400, 400, 410]}, "conductivity_over_relaxation_time_by_axis_1e18_per_ohm_m_s": {"a": {"300 K": [490, 490, 490, 500], "600 K": [490, 490, 490, 500], "900 K": [480, 480, 490, 490]}, "c": {"300 K": [250, 250, 250, 250], "600 K": [240, 250, 250, 250], "900 K": [240, 240, 240, 250]}}, "undoped_seebeck_coefficient_microvolt_per_K": {"300 K": -1, "600 K": -4, "900 K": -7}, "undoped_seebeck_coefficient_with_scattering_by_density_of_states_microvolt_per_K": {"300 K": -3, "600 K": -11, "900 K": -20}, "undoped_seebeck_coefficient_by_axis_microvolt_per_K": {"a": {"300 K": -1, "600 K": -3, "900 K": -6}, "c": {"300 K": -1, "600 K": -7, "900 K": -11}}, "undoped_conductivity_over_relaxation_time_1e18_per_ohm_m_s": {"300 K": 410, "600 K": 410, "900 K": 400}, "undoped_conductivity_over_relaxation_time_by_axis_1e18_per_ohm_m_s": {"a": {"300 K": 490, "600 K": 490, "900 K": 480}, "c": {"300 K": 250, "600 K": 240, "900 K": 240}}, "undoped_carriers_of_each_sign_per_cm3": {"300 K": 4.9e+21, "600 K": 4.9e+21, "900 K": 4.9e+21}, "fermi_level_above_the_conduction_band_bottom_eV": {"300 K": [0.5, 0.5, 0.51, 0.61], "600 K": [0.5, 0.5, 0.51, 0.61], "900 K": [0.51, 0.51, 0.52, 0.61]}, "conductivity_mass_in_electron_masses": {"300 K": [0.71, 0.71, 0.71, 0.72], "600 K": [0.71, 0.71, 0.71, 0.72], "900 K": [0.72, 0.72, 0.72, 0.72]}, "seebeck_mass_in_electron_masses": {"300 K": [0.63, 0.63, 0.63, 0.53], "600 K": [0.7, 0.7, 0.68, 0.56], "900 K": [0.77, 0.77, 0.75, 0.63]}, "highest_power_factor_over_relaxation_time_1e10_W_per_m_K2_s": {"300 K": 0.054, "600 K": 0.66, "900 K": 2.0}, "doping_at_that_power_factor_per_cm3": {"300 K": 1e+17, "600 K": 1e+17, "900 K": 1e+17}, "seebeck_coefficient_at_that_power_factor_microvolt_per_K": {"300 K": -1, "600 K": -4, "900 K": -7}, "overlap_of_these_bands_eV": 2.19}, "structure": {"cell": {"a": 4.277, "c": 5.727}, "sites": [["Ba", "1a", 0, 0, 0], ["Pd", "2e", 0, 0.5, 0.5], ["P", "2h", 0.5, 0.5, 0.2931]], "relaxed_in": "r²SCAN", "starting_structure": "a calculated one from the Materials Project"}, "ground_state": {"method": "r²SCAN", "program": "dft", "energy_above_hull_meV_per_atom": 0, "magnetic_order": "none"}, "notes_on_the_results": {"notes": ["The undoped crystal's own electrons and holes change the coefficient by 10 μV/K or more up to 10²¹ per cm³ at 300 K, up to 10²¹ at 600 K and up to 10²¹ at 900 K, and the second set's often at heavier doping and lower temperature too. Those values hang on the overlap, and on giving electrons and holes the same relaxation time. r²SCAN can close a real gap.", "The bands have an overlap of 2.19 eV, against an overlap of 2.19 eV without spin–orbit coupling. A narrow gap or an overlap can change much with the method, and these results with it.", "Within 0.3 eV of their bottom, the conduction bands have minima at a point near k = (0.5, 0.26, 0.5) (4 valleys) and at a point near k = (0.31, 0.3, 0.5) (4 valleys, 0.06 eV higher). Here k is in the reciprocal axes of the conventional cell. Valleys with a barrier of under 15 meV between them count as one.", "BoltzTraP2 interpolated the bands from 778 k-points that symmetry leaves distinct, and misses further points in and around the overlap by about 5 meV.", "If the real crystal has a gap, even HSE06 may leave it too narrow or closed, since the structure was relaxed without one, which can move the bonds that set it.", "The undoped values hang on the overlap, and the coefficient above all on the assumption that electrons and holes have the same relaxation time.", "The highest power factor is sought among the dopings of 10¹⁷ to 10²¹ per cm³ that give the coefficient the carriers' own sign, and leave the Fermi level within 0.5 eV of the overlap. At 300, 600 and 900 K it is still rising at one of those limits. At 300, 600 and 900 K its coefficient is under 100 μV/K in size, so the carriers' own conduction of heat would leave a poor thermoelectric.", "The remaining notes are on the crystal's structure and ground state.", "Learned potentials relaxed some other structures of this formula and put them higher, and DFT didn't calculate them, so one may still be lower."]}, "run_times": {"this_property": ["r²SCAN+SOC single point with band energies, 4 runs (5 atoms, 490 k-points): from 11 s (bands at 48 k-points) to 25 s (bands at 253 k-points) on 16 vCPUs (AMD EPYC), summing to 78 s.", "BoltzTraP2, band interpolation and Boltzmann transport (5 atoms, 7 bands, 778 irreducible k-points): 32 s on 4 vCPUs (AMD EPYC).", "BoltzTraP2, band interpolation and search for valleys (5 atoms, 7 bands, 778 irreducible k-points): 26 s on 4 vCPUs (AMD EPYC).", "Together these used 25 vCPU-minutes."]}}